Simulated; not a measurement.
{"formula": "La3Cu3Si", "space_group": "C2/m", "property": "Bader charges", "method": {"name": "r²SCAN, with Bader's analysis of the density", "program": "our DFT code", "known_error": "In our tests on over 100 crystals, our DFT code's and VASP's mean charges of an element differed by 0.01 e in the median, and by about 0.3 e at most, in perchlorates, where our DFT code's match a calculation with all the electrons."}, "notes": ["Sites are numbered by element in the order of the structure's list, and are given only where an element's atoms differ by 0.05 e or more.", "A Bader charge is not an oxidation state: in a salt it's usually smaller, and in an alloy it also counts how the atoms share the space.", "Our own script averages the atoms' charges, and gives any maximum of the density on a bond between two like atoms of a non-metal or metalloid to those atoms.", "Electrons between the atoms, as in an electride, count as an atom's unless the density has a maximum there."], "caution": "The crystal's structure or ground state is in some doubt; see the notes after the results.", "structure": {"cell": {"a": 10.982, "b": 4.161, "c": 15.81, "beta": 112.66}, "sites": [["La", "4i", 0.0823, 0, 0.4071], ["La", "4i", 0.0912, 0, 0.9224], ["La", "4i", 0.2769, 0, 0.2282], ["Cu", "4i", 0.3854, 0, 0.4372], ["Cu", "4i", 0.3962, 0, 0.9229], ["Cu", "4i", 0.424, 0, 0.7649], ["Si", "4i", 0.2248, 0, 0.6226]], "relaxed_in": "r²SCAN", "starting_structure": "a calculated one from the Alexandria database"}, "values": {"mean_charges_e": {"La": 1.27, "Cu": -0.92, "Si": -1.05}, "charges_of_unlike_sites_e": {"La1": 1.47, "La2": 1.1, "La3": 1.24, "Cu1": -0.63, "Cu2": -1.11, "Cu3": -1.01}, "mean_basin_volumes_Å3": {"La": 25.5, "Cu": 22.2, "Si": 23.5}}, "ground_state": {"method": "r²SCAN", "program": "our DFT code", "energy_above_hull_meV_per_atom": 55, "magnetic_order": "ferromagnetic", "kind_of_order_is_decided_in_this_method": false}, "notes_on_the_results": {"notes": ["The remaining notes are on the crystal's structure and ground state.", "The crystal's relaxation moved far from the starting structure.", "The magnetic order is undecided, since a rougher run with opposed spins, which are slight within the atomic spheres, ended near or below parallel spins and wasn't followed up. DFT often gives a metal weak moments that the real one lacks, so this one's may not be real."]}, "run_times": {"this_property": ["Our DFT code, r²SCAN single point with Bader charges (14 atoms, 288 k-points, spin-polarised): 3.0 min on 16 vCPUs (Intel Xeon)."]}}